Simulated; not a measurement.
{"formula": "NaCo2AlF8", "space_group": "P2/m", "property": "refractive index and optical absorption", "method": {"name": "r²SCAN+U by independent particles, moved to HSE06's gap, without excitons, local fields, phonons or spin–orbit coupling", "program": "dft", "known_error": "We have no test on magnets, and in our tests on 54 other crystals with direct gaps over 1.2 eV, it missed the refractive index measured below the gap by 3% on average."}, "notes": ["In a magnet one shift for all transitions is crude, and those within an ion's own shell, which colour many such crystals, are missing.", "The onsets share the error of HSE06's gap. In our tests on 44 magnetic insulators of 3d metals, HSE06 missed the measured gap, mostly an edge of absorption, by 0.7 eV on average, and was usually too wide.", "The remaining notes are on the crystal's structure and ground state.", "In our tests on five chlorides and bromides, the gap in r²SCAN with a U was up to 1.5 eV too narrow. We have tested no fluoride, whose gap may be several eV too narrow.", "r²SCAN+U can choose the wrong magnetic order, or give one to a crystal that really has none.", "With a U, an order of the d orbitals can distort a crystal far more than it really does."], "structure": {"cell": {"a": 4.647, "b": 6.322, "c": 4.682, "beta": 90.85}, "sites": [["Na", "1a", 0, 0, 0], ["Co", "2l", 0.5, 0.2525, 0.5], ["Al", "1b", 0, 0.5, 0], ["F", "2m", 0.3293, 0, 0.6947], ["F", "2n", 0.2845, 0.5, 0.7202], ["F", "4o", 0.1885, 0.2952, 0.1923]], "relaxed_in": "r²SCAN+U (U = 2.3 eV on Co)", "starting_structure": "a calculated one from the Alexandria database"}, "values": {"refractive_index_at_long_wavelengths": 1.45, "electronic_permittivity": 2.1, "refractive_index_at_589_nm": 1.46, "refractive_index_at_589_nm_by_polarisation": {"at 15° from a": 1.44, "at 16° from c": 1.45, "along b": 1.48}, "birefringence_at_long_wavelengths": 0.032, "birefringence_at_589_nm": 0.033, "abbe_number": 87, "onset_of_direct_absorption_at_1_per_μm_eV": 5.27, "onset_above_band_gap_eV": 0.06, "onset_of_direct_absorption_at_10_per_μm_eV": 7.46, "direct_absorption_at_589_nm_per_μm": 0, "efficiency_of_an_ideal_solar_cell_0.5_μm_thick_by_direct_absorption_percent": 0.0}, "ground_state": {"method": "r²SCAN+U", "program": "dft", "energy_above_hull_meV_per_atom": 35, "magnetic_order": "antiferromagnetic"}, "notes_on_the_results": {"notes": ["Every transition is moved up by 1.18 eV, which makes the least direct gap 5.21 eV, as in HSE06. That is also its band gap.", "The transition across r²SCAN+U's least direct gap is forbidden or nearly so: its Kane energy 2|p|²/m is under 0.01 eV. No transition at that point up to 3.0 eV higher has a mean Kane energy of 1 eV.", "Some polarisation reaches 1 per μm at 5.25 eV, and each has done so by 6.43 eV. But they don't all reach it at once until 7.51 eV.", "Up to 12 eV, the mean ε₂, smoothed by 0.1 eV, has peaks of 0.38 at 7.5 eV, 1.2 at 8.9 eV and 1.3 at 10.7 eV.", "The remaining notes are on the crystal's structure and ground state.", "The crystal's relaxation began in space group Cmmm with 12 atoms in the primitive cell, and didn't keep that symmetry."]}, "run_times": {"this_property": ["HSE06 single point with band energies (24 atoms, 16 k-points, bands at 2 k-points, spin-polarised): 50 s on 16 vCPUs (Intel Xeon).", "r²SCAN+U single point with independent-particle optics (24 atoms, 128 k-points, 186 bands, k·p interpolation between the k-points, spin-polarised): 70 s on 16 vCPUs (Intel Xeon).", "r²SCAN+U single point with independent-particle optics (24 atoms, 128 k-points, 1 k-point for the optics, 59 empty bands, spin-polarised): 45 s on 16 vCPUs (Intel Xeon).", "Together these used 44 vCPU-minutes."]}}